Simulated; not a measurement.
{"formula": "Tl2SeO4", "space_group": "P2_12_12_1", "property": "spin–orbit splittings at the band edges", "method": {"name": "r²SCAN with spin–orbit coupling", "program": "dft", "known_error": "In our tests on 11 semiconductors with no atom heavier than tellurium, r²SCAN's split-off energies were typically 5% under the measured ones (in Carrier and Wei, arXiv:cond-mat/0403409), while its gaps are usually too narrow, and its spin splittings have had only one test against measurement (Sakano et al., arXiv:1205.3005)."}, "notes": ["The bands, and so the gap, were made self-consistent with spin–orbit coupling, with no atom moved.", "Coordinates of k are in the reciprocal axes of the conventional cell.", "The remaining notes are on the crystal's structure and ground state.", "The gap in r²SCAN is typically 20 to 30% too narrow, by our tests.", "With spin–orbit coupling a gap in r²SCAN is usually too narrow, so it needn't be nearer the real one than the gap without."], "caution": "The crystal's structure or ground state is in some doubt; see the notes after the results.", "structure": {"cell": {"a": 6.325, "b": 7.905, "c": 10.629}, "sites": [["Tl", "4a", 0.0256, 0.0768, 0.0801], ["Tl", "4a", 0.0262, 0.2431, 0.7148], ["Se", "4a", 0.0095, 0.5461, 0.0843], ["O", "4a", 0.0513, 0.9487, 0.5492], ["O", "4a", 0.0781, 0.7429, 0.0519], ["O", "4a", 0.1976, 0.0378, 0.3207], ["O", "4a", 0.2102, 0.4501, 0.1532]], "relaxed_in": "r²SCAN", "starting_structure": "a calculated one from the Materials Project"}, "values": {"r²SCAN_gap_without_the_coupling_eV": 3.85, "r²SCAN_gap_with_the_coupling_eV": 3.68, "valence_top_at": "near k = (0.5, 0.5, 0.33)", "conduction_bottom_at": "near k = (0.33, 0.46, 0)", "valence_spin_splitting_meV": 1, "conduction_spin_splitting_meV": 20}, "ground_state": {"method": "r²SCAN", "program": "dft", "energy_above_hull_meV_per_atom": 0, "magnetic_order": "none"}, "notes_on_the_results": {"notes": ["Without the coupling, neither edge is a threefold level that lies clear of the other bands, so no split-off energy is given.", "Spins at the valence edge: the band's two branches lie within 1 meV of each other. The edge lies 0.099 Å⁻¹ from the zone-boundary point k = (0.5, 0.5, 0.5), where time reversal makes them meet, and 13 meV higher than the band there. That is more than the splitting, so the edge has been moved by something else, and no linear coefficient describes it.", "Spins at the conduction edge: the band's two branches lie 20 meV apart. The edge lies 0.169 Å⁻¹ from the zone-boundary point k = (0.5, 0.5, 0), where time reversal makes them meet, and 87 meV lower than the band there. That is more than the splitting, so the edge has been moved by something else, and no linear coefficient describes it.", "The remaining notes are on the crystal's structure and ground state.", "The ground state's band edges weren't searched for again with spin–orbit coupling, so its gap with that may be too wide."]}, "run_times": {"this_property": ["r²SCAN+SOC single point with band energies (28 atoms, 24 k-points, with a search for the band edges over many further k-points): 2.1 min on 16 vCPUs (AMD EPYC)."]}}